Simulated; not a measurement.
{"case": "Mg in place of Ge or Si at the interface of Si on Si₀.₇₅Ge₀.₂₅(001)", "method": "The results below are calculated by density functional theory, and not measured. Each follows the name of its functional. The learned potential PET-MAD relaxed 184 starting structures. From its lowest and displacements of the best, r²SCAN in our DFT code (PAW, 500 eV, Gaussian smearing of 0.1 eV) relaxed 31 to 0.02 eV/Å on a shifted 3×3 k-mesh, and gave the listed sites' values on 7×7. The cell keeps the clean superlattice's size. HSE06, also in our DFT code, ran on the whole cell at r²SCAN's structures. Its value is its difference from r²SCAN on 3×3, added to r²SCAN's. Taking that on 2×2 instead moves the energies and shifts that are given by up to 0.07 eV. For 2 of HSE06's sites our DFT code warned that a state with a gap or unpaired electrons might lie lower, which wasn't pursued. Band edges are the bulk crystal's in the same functional, placed in the cell by the potential at its atoms. For the lower density, only each region's lowest site, and any undistorted rival of a distorted one, were relaxed again by r²SCAN in a wider cell, with spin where they had it and values on 4×4. The meshes leave a change of under about 0.03 eV between the densities unresolved. A site has spin only where a moment is given. Nothing has spin–orbit coupling.", "check_against_measurements": "Eight partition energies, of B, P and As between Si or Ge and SiGe and of Be and Zn at junctions on GaAs and InP, were compared with values worked out from measured concentrations, after scaling to the measured alloy where that differed. r²SCAN had the preferred side right in all eight and missed them by 0.05 eV (root mean square), and HSE06 by 0.07 eV, against 0.12 eV for guessing no preference. Arsenic was tested only against Ge, and the values on Si are means over two ordered alloys, of which that with 25% Ge gave P no preference. No measurement tested the segregation energies to the interface itself, the shifts, the offsets, any interstitial, any other dopant or host, or any other sort of junction.", "numerical_checks": "In 13 cases at such junctions, r²SCAN single points in VASP came within 0.02 eV of our DFT code's for one segregation energy each and any shift, and a finer k-mesh moved those by up to 0.02 eV. A longer search found no lower site for that energy. In eight more, with Li, Na, Cu, Br, Tl, Pb, Sc and Cd, r²SCAN in VASP came within 0.03 eV.", "limits": "This is one ordered interface at 0 K, with one dopant atom in each cell. It has no steps, dislocations, vacancies, clusters or second phases, which can dominate a real sample, and nothing tests whether so much of the dopant would dissolve.", "interface": "Calculated figures here are r²SCAN's, unless another method is named. The cell is a coherent (001) superlattice of 27 Å of Si₀.₇₅Ge₀.₂₅ and 27 Å of Si, in the diamond structure, at r²SCAN's lattice constant of Si₀.₇₅Ge₀.₂₅ (a = 5.495 Å). The Si is stretched by 0.9% in the plane. The Si₀.₇₅Ge₀.₂₅ is an ordered stand-in for the random alloy, in which every atom has one Ge and three Si neighbours. Its planes come in pairs, alternately of pure Si and half Ge, and it ends at both faces in one plane of pure Si. The atoms and the period were relaxed in r²SCAN from the ideal lattice's sites. No intermixed or stepped interface was tried, and there are no dislocations.", "definitions": "The segregation energy is that of the cell with Mg on the lowest site found at the interface, less that with it on the lowest found in one side's interior, both in place of Ge or Si. It is negative where the dopant prefers the interface, which reaches from about 3.7 Å under the boundary to 2.7 Å over it. The boundary is the height at which Si₀.₇₅Ge₀.₂₅, below, meets Si. The energies in sites count from that lowest site at the interface. Every cell is neutral and has one dopant, so in an interior too the dopants form a sheet. Its carriers can pass to the other side, 1 to 2 nm away, so that reference isn't a bulk crystal's at a set Fermi level. The shift is the rise that the dopant gives to the bands of Si against those of Si₀.₇₅Ge₀.₂₅, from the electrostatic potential at each side's deep atoms, followed along its slope to the boundary. Only one of the cell's two interfaces is doped. An offset is the edge of Si less that of Si₀.₇₅Ge₀.₂₅. Mg was also tried as an interstitial, with DFT only where the potential put that near the lowest. Sites that replace different atoms are compared at the chemical potentials that the crystals Si₃Ge and Si set.", "warnings": ["The alloy is one ordered arrangement. In r²SCAN two such alloys on Si departed from a steady trend with Ge by about 0.1 eV in the conduction offset and 0.06 eV in donors' energies, so smaller values needn't have a random alloy's sign."], "dopant_density_in_1e14_per_cm2": 1.66, "segregation_energy_eV": {"from the interior of Si₀.₇₅Ge₀.₂₅": {"r2SCAN": -0.06, "HSE06": -0.06}, "from the interior of Si": {"r2SCAN": -0.26, "HSE06": -0.28}}, "band_offset_shift_eV": {"r2SCAN": null, "HSE06": null}, "lowest_site_at_the_interface": {"relaxed_in": "r2SCAN", "place": "the third atomic layer of Si₀.₇₅Ge₀.₂₅", "sort": "in place of Si", "height_over_the_boundary_A": -3.5, "neighbours": "3 Si at 2.58 to 2.59 Å and 1 Ge at 2.59 Å", "replaces_atom": 71}, "partition_energy_eV": {"inside Si less inside Si₀.₇₅Ge₀.₂₅": {"r2SCAN": 0.2, "HSE06": 0.23}}, "band_offsets_eV": {"r2SCAN": {"clean": {"valence": -0.06, "conduction": -0.06}}, "HSE06": {"clean": {"valence": -0.09, "conduction": -0.06}}}, "at_a_lower_density_in_r2SCAN": {"dopant_density_in_1e14_per_cm2": 0.83, "segregation_energy_eV": {"from the interior of Si₀.₇₅Ge₀.₂₅": 0.0, "from the interior of Si": -0.23}, "band_offset_shift_eV": null, "neighbours_at_the_interface": "3 Si at 2.55 to 2.56 Å and 1 Ge at 2.56 Å"}, "sites": [{"relaxed_in": "r2SCAN", "place": "the interior of Si₀.₇₅Ge₀.₂₅", "sort": "in place of Si", "height_over_the_boundary_A": -15.8, "neighbours": "3 Si at 2.56 to 2.61 Å and 1 Ge at 2.62 Å", "replaces_atom": 33, "counts_as_the_interface": false, "energy_eV": {"r2SCAN": 0.06, "HSE06": 0.06}}, {"relaxed_in": "r2SCAN", "place": "the interior of Si₀.₇₅Ge₀.₂₅", "sort": "in place of Ge", "height_over_the_boundary_A": -14.4, "neighbours": "3 Si at 2.56 to 2.62 Å and 1 Ge at 2.63 Å", "replaces_atom": 37, "counts_as_the_interface": false, "energy_eV": {"r2SCAN": 0.07}}, {"relaxed_in": "r2SCAN", "place": "the sixth atomic layer of Si₀.₇₅Ge₀.₂₅", "sort": "in place of Si", "height_over_the_boundary_A": -7.5, "neighbours": "3 Si at 2.57 to 2.61 Å and 1 Ge at 2.61 Å", "replaces_atom": 59, "counts_as_the_interface": false, "energy_eV": {"r2SCAN": -0.03}}, {"relaxed_in": "r2SCAN", "place": "the third atomic layer of Si₀.₇₅Ge₀.₂₅", "sort": "in place of Si", "height_over_the_boundary_A": -3.5, "neighbours": "3 Si at 2.58 to 2.59 Å and 1 Ge at 2.59 Å", "replaces_atom": 71, "counts_as_the_interface": true, "energy_eV": {"r2SCAN": 0.0, "HSE06": 0.0}, "band_offset_shift_eV": {"r2SCAN": null, "HSE06": null}}, {"relaxed_in": "r2SCAN", "place": "the third atomic layer of Si₀.₇₅Ge₀.₂₅", "sort": "in place of Ge", "height_over_the_boundary_A": -3.4, "neighbours": "3 Si at 2.56 to 2.62 Å and 1 Ge at 2.63 Å", "replaces_atom": 69, "counts_as_the_interface": true, "energy_eV": {"r2SCAN": 0.07}, "band_offset_shift_eV": {"r2SCAN": null}}, {"relaxed_in": "r2SCAN", "place": "the second atomic layer of Si₀.₇₅Ge₀.₂₅", "sort": "in place of Si", "height_over_the_boundary_A": -2.1, "neighbours": "3 Si at 2.56 to 2.62 Å and 1 Ge at 2.63 Å", "replaces_atom": 75, "counts_as_the_interface": true, "energy_eV": {"r2SCAN": 0.03, "HSE06": 0.01}, "band_offset_shift_eV": {"r2SCAN": null, "HSE06": null}}, {"relaxed_in": "r2SCAN", "place": "the first atomic layer of Si₀.₇₅Ge₀.₂₅", "sort": "in place of Si", "height_over_the_boundary_A": -0.7, "neighbours": "3 Si at 2.56 to 2.62 Å and 1 Ge at 2.64 Å", "replaces_atom": 77, "counts_as_the_interface": true, "energy_eV": {"r2SCAN": 0.08}, "band_offset_shift_eV": {"r2SCAN": null}}, {"relaxed_in": "r2SCAN", "place": "the interior of Si", "sort": "in place of Si", "height_over_the_boundary_A": 12.8, "neighbours": "4 Si at 2.59 Å", "replaces_atom": 117, "counts_as_the_interface": false, "energy_eV": {"r2SCAN": 0.26, "HSE06": 0.28}}], "change_in_an_electrons_potential_energy": {"about": "In r²SCAN, with the dopant on that lowest site: the median over the other atoms in slices of 4 Å, against the deep atoms of Si₀.₇₅Ge₀.₂₅.", "height_over_the_boundary_A": [-25, -22, -19, -14, -10, -6, -2, 2, 6, 10, 14, 18, 22, 26], "eV": [0.0, 0.0, -0.01, -0.01, 0.0, 0.0, 0.03, 0.01, 0.02, 0.01, 0.01, 0.01, 0.0, 0.0]}, "why_null": ["For r²SCAN's shift, HSE06's shift, the lower density's shift and a shift in sites: the doped cell has a partly filled band or bent bands, so that the shift depends on where it's read."], "structures": {"about": "Cartesian positions in Å, both relaxed in r²SCAN. The doped one has the lowest site at the interface, and began from PET-MAD's relaxed structure. Atoms count from 1.", "cell": [[7.7711, 0.0, 0.0], [0.0, 7.7711, 0.0], [0.0, 0.0, 54.504]], "boundary_z": 27.49, "clean": ["Si 3.889 1.916 0.688", "Si 0.004 5.802 0.689", "Si 3.889 5.855 0.688", "Si 0.003 1.969 0.688", "Ge -0.028 0.000 2.053", "Ge 3.858 3.886 2.053", "Si 3.914 0.000 2.068", "Si 0.029 3.886 2.067", "Ge 1.962 0.000 3.456", "Ge 5.848 3.885 3.457", "Si 5.813 0.000 3.469", "Si 1.928 3.885 3.469", "Si 1.944 1.959 4.836", "Si 5.830 5.844 4.836", "Si 1.944 5.811 4.836", "Si 5.830 1.926 4.836", "Si 3.887 1.922 6.182", "Si 0.001 5.807 6.182", "Si 3.887 5.848 6.182", "Si 0.001 1.963 6.182", "Ge -0.022 -0.001 7.554", "Ge 3.863 3.885 7.553", "Si 3.906 0.000 7.556", "Si 0.021 3.885 7.557", "Ge 1.964 0.000 8.957", "Ge 5.849 3.885 8.956", "Si 5.809 -0.001 8.958", "Si 1.924 3.885 8.958", "Si 1.942 1.961 10.330", "Si 5.828 5.847 10.330", "Si 1.942 5.809 10.330", "Si 5.828 1.923 10.330", "Si 3.885 1.923 11.676", "Si -0.001 5.808 11.676", "Si 3.885 5.848 11.676", "Si -0.001 1.962 11.676", "Ge -0.023 -0.001 13.049", "Ge 3.862 3.885 13.049", "Si 3.903 0.000 13.050", "Si 0.018 3.885 13.050", "Ge 1.962 0.001 14.452", "Ge 5.848 3.886 14.452", "Si 5.807 0.000 14.451", "Si 1.921 3.886 14.451", "Si 1.941 1.963 15.825", "Si 5.825 5.848 15.825", "Si 1.940 5.809 15.825", "Si 5.826 1.924 15.824", "Si 3.883 1.924 17.171", "Si -0.003 5.810 17.170", "Si 3.883 5.848 17.171", "Si -0.003 1.963 17.170", "Ge -0.023 0.000 18.544", "Ge 3.862 3.886 18.544", "Si 3.902 0.001 18.543", "Si 0.016 3.886 18.543", "Ge 1.963 0.001 19.948", "Ge 5.847 3.886 19.947", "Si 5.805 0.001 19.944", "Si 1.919 3.886 19.944", "Si 1.940 1.965 21.319", "Si 5.826 5.849 21.319", "Si 1.940 5.808 21.319", "Si 5.825 1.923 21.319", "Si 3.882 1.927 22.665", "Si -0.003 5.813 22.665", "Si 3.882 5.846 22.665", "Si -0.003 1.960 22.665", "Ge -0.020 0.001 24.044", "Ge 3.865 3.887 24.044", "Si 3.900 0.001 24.032", "Si 0.014 3.886 24.032", "Ge 1.969 0.000 25.447", "Ge 5.855 3.885 25.448", "Si 5.799 0.000 25.433", "Si 1.913 3.886 25.433", "Si 1.939 1.969 26.813", "Si 5.825 5.856 26.812", "Si 1.939 5.802 26.813", "Si 5.825 1.916 26.813", "Si 3.882 1.950 28.161", "Si -0.003 5.835 28.162", "Si 3.882 5.821 28.161", "Si -0.003 1.936 28.161", "Si 0.005 0.000 29.520", "Si 3.891 3.885 29.520", "Si 3.876 0.000 29.507", "Si -0.009 3.886 29.508", "Si 1.943 0.000 30.871", "Si 5.829 3.885 30.871", "Si 5.824 0.000 30.859", "Si 1.938 3.885 30.859", "Si 1.941 1.946 32.217", "Si 5.827 5.831 32.217", "Si 1.941 5.825 32.217", "Si 5.827 1.940 32.217", "Si 3.884 1.944 33.569", "Si -0.001 5.829 33.568", "Si 3.884 5.827 33.568", "Si -0.002 1.942 33.569", "Si 0.000 0.000 34.921", "Si 3.885 3.886 34.921", "Si 3.883 0.000 34.919", "Si -0.002 3.886 34.919", "Si 1.942 0.000 36.273", "Si 5.828 3.885 36.273", "Si 5.827 0.000 36.271", "Si 1.941 3.885 36.271", "Si 1.942 1.943 37.624", "Si 5.827 5.829 37.623", "Si 1.942 5.828 37.623", "Si 5.827 1.942 37.623", "Si 3.885 1.943 38.975", "Si -0.001 5.828 38.975", "Si 3.885 5.828 38.975", "Si -0.001 1.943 38.975", "Si 0.000 0.000 40.326", "Si 3.885 3.885 40.327", "Si 3.885 0.000 40.327", "Si -0.001 3.886 40.327", "Si 1.942 0.000 41.678", "Si 5.828 3.886 41.678", "Si 5.828 0.000 41.678", "Si 1.943 3.886 41.678", "Si 1.943 1.943 43.030", "Si 5.828 5.828 43.030", "Si 1.943 5.829 43.030", "Si 5.828 1.943 43.030", "Si 3.886 1.943 44.381", "Si 0.000 5.828 44.381", "Si 3.886 5.829 44.381", "Si 0.000 1.943 44.382", "Si 0.000 0.000 45.732", "Si 3.886 3.886 45.732", "Si 3.886 0.000 45.734", "Si 0.001 3.886 45.734", "Si 1.942 0.001 47.084", "Si 5.828 3.886 47.084", "Si 5.830 0.001 47.085", "Si 1.945 3.886 47.086", "Si 1.944 1.942 48.437", "Si 5.829 5.828 48.436", "Si 1.944 5.830 48.436", "Si 5.829 1.944 48.436", "Si 3.887 1.941 49.788", "Si 0.001 5.826 49.788", "Si 3.887 5.831 49.788", "Si 0.001 1.946 49.788", "Si -0.001 0.001 51.133", "Si 3.885 3.886 51.133", "Si 3.890 0.000 51.146", "Si 0.004 3.886 51.146", "Si 1.938 0.000 52.485", "Si 5.823 3.886 52.485", "Si 5.837 0.000 52.498", "Si 1.952 3.886 52.497", "Si 1.946 1.936 53.843", "Si 5.832 5.821 53.844", "Si 1.946 5.836 53.843", "Si 5.831 1.950 53.844"], "doped": ["Si 3.886 1.943 0.719", "Si 0.001 5.828 0.720", "Si 3.886 5.882 0.719", "Si 0.001 1.996 0.720", "Ge -0.030 0.027 2.079", "Ge 3.855 3.913 2.079", "Si 3.911 0.027 2.093", "Si 0.026 3.912 2.094", "Ge 1.959 0.028 3.476", "Ge 5.844 3.913 3.478", "Si 5.810 0.028 3.489", "Si 1.925 3.913 3.490", "Si 1.941 1.986 4.851", "Si 5.825 5.873 4.851", "Si 1.941 5.840 4.851", "Si 5.825 1.953 4.851", "Si 3.883 1.950 6.194", "Si -0.003 5.837 6.191", "Si 3.883 5.878 6.194", "Si -0.003 1.990 6.191", "Ge -0.027 0.028 7.559", "Ge 3.859 3.914 7.559", "Si 3.902 0.028 7.565", "Si 0.017 3.914 7.557", "Ge 1.958 0.029 8.959", "Ge 5.847 3.915 8.954", "Si 5.806 0.029 8.960", "Si 1.917 3.915 8.955", "Si 1.935 1.994 10.325", "Si 5.825 5.874 10.325", "Si 1.935 5.836 10.325", "Si 5.825 1.956 10.325", "Si 3.880 1.959 11.661", "Si -0.006 5.837 11.671", "Si 3.880 5.872 11.661", "Si -0.006 1.995 11.671", "Ge -0.028 0.030 13.037", "Ge 3.857 3.916 13.038", "Si 3.898 0.030 13.015", "Si 0.012 3.916 13.046", "Ge 1.969 0.031 14.420", "Ge 5.839 3.916 14.442", "Si 5.790 0.031 14.418", "Si 1.919 3.917 14.442", "Si 1.944 1.982 15.799", "Si 5.808 5.891 15.797", "Si 1.944 5.852 15.799", "Si 5.808 1.942 15.798", "Si 3.876 1.951 17.161", "Si -0.011 5.868 17.116", "Si 3.877 5.884 17.161", "Si -0.010 1.965 17.116", "Ge -0.032 0.031 18.535", "Ge 3.858 3.917 18.533", "Si 3.894 0.032 18.547", "Si 0.010 3.917 18.416", "Ge 1.951 0.031 19.952", "Ge 5.899 3.916 19.860", "Si 5.800 0.031 19.949", "Si 1.855 3.917 19.851", "Si 1.896 2.041 21.280", "Si 5.839 5.838 21.288", "Si 1.897 5.794 21.280", "Si 5.838 1.995 21.289", "Si 3.863 2.118 22.526", "Si -0.013 5.828 22.691", "Si 3.865 5.710 22.525", "Si -0.014 2.003 22.690", "Ge -0.017 0.030 24.072", "Ge 3.858 3.914 24.127", "Mg 3.920 0.028 24.044", "Si 0.009 3.915 24.081", "Ge 1.881 0.029 25.642", "Ge 5.865 3.912 25.522", "Si 5.938 0.027 25.665", "Si 1.894 3.913 25.510", "Si 1.906 2.017 26.936", "Si 5.867 5.853 26.946", "Si 1.906 5.810 26.935", "Si 5.868 1.971 26.947", "Si 3.884 1.981 28.255", "Si 0.004 5.813 28.335", "Si 3.884 5.842 28.255", "Si 0.004 2.009 28.336", "Si 0.008 0.025 29.628", "Si 3.893 3.912 29.626", "Si 3.879 0.026 29.599", "Si 0.000 3.911 29.710", "Si 1.951 0.025 30.976", "Si 5.812 3.911 31.010", "Si 5.821 0.025 30.963", "Si 1.965 3.911 31.003", "Si 1.954 1.961 32.335", "Si 5.820 5.865 32.333", "Si 1.954 5.860 32.335", "Si 5.820 1.957 32.332", "Si 3.888 1.960 33.689", "Si 0.001 5.858 33.671", "Si 3.888 5.862 33.690", "Si 0.001 1.964 33.671", "Si 0.002 0.025 35.024", "Si 3.888 3.911 35.025", "Si 3.887 0.025 35.041", "Si 0.000 3.911 35.016", "Si 1.940 0.026 36.378", "Si 5.832 3.911 36.370", "Si 5.834 0.026 36.377", "Si 1.942 3.911 36.368", "Si 1.942 1.971 37.719", "Si 5.832 5.852 37.720", "Si 1.942 5.852 37.719", "Si 5.832 1.970 37.720", "Si 3.887 1.970 39.064", "Si 0.001 5.852 39.068", "Si 3.886 5.853 39.064", "Si 0.001 1.970 39.068", "Si 0.001 0.026 40.413", "Si 3.887 3.911 40.412", "Si 3.886 0.026 40.410", "Si 0.001 3.911 40.416", "Si 1.944 0.026 41.759", "Si 5.828 3.912 41.760", "Si 5.829 0.026 41.758", "Si 1.945 3.911 41.760", "Si 1.944 1.968 43.106", "Si 5.829 5.855 43.106", "Si 1.944 5.855 43.106", "Si 5.829 1.968 43.106", "Si 3.886 1.968 44.453", "Si 0.001 5.854 44.452", "Si 3.886 5.855 44.453", "Si 0.001 1.969 44.452", "Si 0.000 0.026 45.798", "Si 3.886 3.912 45.798", "Si 3.887 0.026 45.801", "Si 0.001 3.912 45.800", "Si 1.942 0.026 47.145", "Si 5.828 3.912 47.145", "Si 5.830 0.026 47.147", "Si 1.944 3.912 47.147", "Si 1.943 1.968 48.492", "Si 5.829 5.853 48.493", "Si 1.943 5.856 48.492", "Si 5.829 1.970 48.493", "Si 3.886 1.966 49.839", "Si 0.000 5.852 49.839", "Si 3.886 5.857 49.839", "Si 0.000 1.972 49.839", "Si -0.003 0.026 51.180", "Si 3.883 3.912 51.180", "Si 3.889 0.026 51.192", "Si 0.003 3.912 51.192", "Si 1.936 0.027 52.526", "Si 5.822 3.912 52.526", "Si 5.836 0.027 52.539", "Si 1.950 3.912 52.539", "Si 1.943 1.962 53.879", "Si 5.829 5.848 53.880", "Si 1.943 5.862 53.879", "Si 5.829 1.977 53.879"]}, "run_times": ["r²SCAN relaxation in our DFT code, 44 runs (160 to 320 atoms): 82 to 492 s each on 16 vCPUs (AMD EPYC, Intel Xeon).", "search of the dopant's sites with the learned potential PET-MAD (160 atoms): 392 s on 16 vCPUs (AMD EPYC).", "r²SCAN single point in our DFT code, 29 runs (2 to 160 atoms): 8 to 396 s each on 16 vCPUs (AMD EPYC, Intel Xeon).", "run in our DFT code that needed a larger machine, 8 runs (160 atoms): 364 to 436 s each on 32 vCPUs (AMD EPYC).", "r²SCAN single point in our DFT code, 8 runs (160 atoms): 364 to 635 s each on 60 vCPUs (Intel Xeon).", "HSE06 single point in our DFT code, 5 runs (160 atoms): 126 to 173 s each on 32 vCPUs (AMD EPYC).", "HSE06 single point in our DFT code, 5 runs (160 atoms): 118 to 161 s each on 16 vCPUs (AMD EPYC, Intel Xeon).", "r²SCAN single point in our DFT code, 4 runs (320 atoms): 146 to 329 s each on 32 vCPUs (AMD EPYC).", "r²SCAN band edges of a bulk crystal in our DFT code, 4 runs (2 to 8 atoms): 5 to 10 s each on 16 vCPUs (AMD EPYC).", "HSE06 band edges of a bulk crystal in our DFT code, 2 runs (2 to 8 atoms): 11 to 12 s each on 16 vCPUs (AMD EPYC)."]}